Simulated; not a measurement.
{"formula": "KCuS", "space_group": "Pnma", "property": "relaxed structure and formation energy", "method": {"name": "r²SCAN+rVV10", "program": "dft", "known_error": "On compounds with a large volume per atom in our tests, it missed measured formation enthalpies by 0.06 eV per atom and volumes by 1.7% on average. Its competing phases and elements may have used one too. Put on one zero, their energies agreed within 0.13 meV per atom in nine of ten, but about one magnetic run in fifty ended in another state."}, "notes": ["A learned potential took the relaxation's first steps, and DFT finished it. No distortion of lower symmetry was looked for, except any that an order of spins or orbitals brings, so the crystal may be unstable against one.", "The hull is built from a list of measured and predicted phases of these elements, in the same method. Most of those were relaxed by a learned potential and then loosely by DFT, which in a few left the potential's cell as it was.", "In our tests the cohesive energies of 22 transition metals missed by 0.4 eV per atom on average, and a compound carries its elements' errors in proportion.", "The formation energy is relative to bcc K, fcc Cu and orthorhombic S₈.", "A real form can lie above another if it is made at high pressure or temperature. DFT can also misrank two forms, as r²SCAN puts rutile above anatase, and hcp Co above bcc.", "r²SCAN+rVV10 puts Cu's and Ag's filled d levels too high, so such a compound's gap is typically 0.6 to 1.1 eV too narrow, and can close."], "values": {"formation_energy_eV_per_atom": -0.834, "energy_above_hull_meV_per_atom": 24, "cohesive_energy_eV_per_atom": 3.54, "band_gap_eV": 1.87, "gap_is_direct": false, "least_direct_gap_eV": 1.9, "density_g_per_cm3": 2.61, "volume_Å3_per_atom": 28.59, "magnetic_order": "none", "dimensions_of_bonding": 3, "is_polar": false, "nearest_neighbours_Å": {"Cu–S": 2.14, "K–S": 3.12}, "neighbours": {"K": "4 S (3 at 3.12 and 1 at 3.16 Å) [KS₄, with angles of 96, 114 and 116°]", "Cu": "2 S at 2.14 Å (180° apart) and 2 Cu at 2.61 Å", "S": "2 Cu at 2.14 Å (75° apart) and 4 K (3 at 3.12 and 1 at 3.16 Å) [SCu₂K₄ octahedron, angles 75 to 114°]"}, "shortest_distances_of_other_pairs_Å": {"K–Cu": 3.63}, "lowest_mixture_of_other_formulas": [{"formula": "K3Cu4S4", "space_group": "Pbam", "share_of_atoms": 0.611, "formation_energy_eV_per_atom": -0.815, "structure_is_from": "the Materials Project"}, {"formula": "K3CuS2", "space_group": "R-3c", "share_of_atoms": 0.333, "formation_energy_eV_per_atom": -1.08, "structure_is_by_analogy": true}, {"formula": "Cu", "share_of_atoms": 0.056}], "energy_above_that_mixture_meV_per_atom": 24}, "structure": {"cell": {"a": 10.629, "b": 5.224, "c": 6.179}, "sites": [["K", "4c", 0.1556, 0.25, 0.4791], ["Cu", "4a", 0, 0, 0], ["S", "4c", 0.4114, 0.25, 0.7278]], "relaxed_in": "r²SCAN+rVV10", "before_relaxation": {"source": "a calculated one from the Materials Project", "space_group": "Pnma", "cell": {"a": 10.723, "b": 5.298, "c": 6.189}, "sites": [["K", "4c", 0.1544, 0.25, 0.4755], ["Cu", "4a", 0, 0, 0], ["S", "4c", 0.4116, 0.25, 0.7244]]}}, "notes_on_the_results": {"notes": ["Another structure of this formula, one from Alexandria in space group Cmcm, lies 12 meV per atom below the crystal. That structure has a formation energy of −0.846 eV per atom and 26.4 Å³ per atom, and is listed with 6 atoms in its primitive cell. On its own mesh of k-points, that structure's gap is 1.7 eV in r²SCAN+rVV10.", "The relaxed crystal is itself among the listed phases, one from the Materials Project, and the Materials Project or the COD lists a sample in its space group.", "No moments survive from a start with parallel spins.", "The band gap is indirect, from the zone-boundary point k = (0.5, 0, 0.5) to Γ. The least direct gap lies at Γ. Here k is in the reciprocal axes of the conventional cell."]}, "run_times": {"relaxation_and_ground_state": ["r²SCAN+rVV10 single point, 2 runs (12 atoms): 15 s (36 k-points, spin-polarised) and 19 s (108 k-points) on 4 vCPUs (AMD EPYC).", "r²SCAN+rVV10 relaxation (12 atoms, 36 k-points, 5 steps): 10 s on 16 vCPUs (AMD EPYC).", "r²SCAN+rVV10 single point with band energies (12 atoms, 36 k-points, bands at 67 k-points): 8 s on 16 vCPUs (AMD EPYC).", "r²SCAN+rVV10 single point with band energies (12 atoms, 36 k-points, bands at 15 k-points): 14 s on 4 vCPUs (AMD EPYC).", "Together these used 8.0 vCPU-minutes."]}}